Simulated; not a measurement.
{"formula": "CaYRhGe2", "space_group": "C2/m", "property": "orbital make-up of the electronic states", "method": {"name": "r²SCAN, with Löwdin's projections of the states", "program": "our DFT code", "known_error": "In our tests on 61 crystals, our DFT code and VASP agreed within 0.05 eV on a centre and 1 point on a share nine times in ten, but another choice of orbitals often changes a share by 10 to 60% of itself, and typically moves a centre by 0.1 eV, or by 0.3 for an early metal's d and 0.7 for a metal's p."}, "notes": ["Our DFT code projects the states on free atoms' orbitals, made orthogonal by Löwdin's method, and our own script averages over energy, so counts and shares are approximate.", "A shell's centre is the mean energy of the middle 80% of its filled states, over all its element's atoms, and its marks are the means around their 10% and 90% points. Its count includes its share of the bonds, so a formally empty shell has one too.", "Energies are from the Fermi level, and states are counted down to −12 eV, or −17 for Y 4d, Ge 4s and Ge 4p. A shell may have gaps between its marks, so its centre is a mean and needn't be a level. Weight in a distant band can pull a mark far out, and the centre too.", "Densities of states are of both spins, and are converged to about 5%, except beside narrow peaks and in dips. Those at the Fermi level are averaged over about 0.1 eV, so beside a steep edge they take in its tail.", "The rest of the states lies in shells that aren't named, such as most elements' outer s, or in no orbital, as between the atoms. Most metals' empty p shells aren't projected on, so their neighbours' counts and shares take in part of that weight.", "The empty d shell of Ca is projected on for the shares, and not for the counts.", "The d shells of Ca and Y are wide enough to take in part of the neighbours' states, so their weight in the filled states and at the Fermi level can be too high."], "structure": {"cell": {"a": 10.778, "b": 4.329, "c": 10.248, "beta": 118.27}, "sites": [["Ca", "4i", 0.1826, 0, 0.1056], ["Y", "4i", 0.005, 0, 0.3275], ["Rh", "4i", 0.268, 0, 0.6185], ["Ge", "4i", 0.3565, 0, 0.433], ["Ge", "4i", 0.493, 0, 0.1277]], "relaxed_in": "r²SCAN", "starting_structure": "a calculated one from the Open Quantum Materials Database"}, "values": {"filled_shells": {"Y 4d": {"electrons_per_atom": 2.1, "centre_eV": -2.49, "lower_mark_eV": -7.5, "upper_mark_eV": -0.5}, "Rh 4d": {"electrons_per_atom": 8.4, "centre_eV": -2.71, "lower_mark_eV": -4.4, "upper_mark_eV": -1.1}, "Ge 4s": {"electrons_per_atom": 1.4, "centre_eV": -8.74, "lower_mark_eV": -10.2, "upper_mark_eV": -5.0}, "Ge 4p": {"electrons_per_atom": 3.2, "centre_eV": -2.64, "lower_mark_eV": -5.1, "upper_mark_eV": -0.7}}, "states_at_the_fermi_level_per_eV_per_atom": 0.41, "mean_states_per_eV_per_atom_in_ranges_from_the_fermi_level": {"−1.5 to 0 eV": 0.6, "−0.3 to 0 eV": 0.35, "0 to 0.3 eV": 0.39, "0 to 1.5 eV": 0.47}, "shares_at_the_fermi_level_percent": {"Ge 4p": 31, "Rh 4d": 29, "Y 4d": 23, "Ca 3d": 10, "Ge 4s": 2, "the rest": 5}, "states_at_the_fermi_level_per_eV_per_atom_of_its_element": {"Ca 3d": 0.2, "Y 4d": 0.48, "Rh 4d": 0.6, "Ge 4s": 0.019, "Ge 4p": 0.32}}, "ground_state": {"method": "r²SCAN", "program": "our DFT code", "energy_above_hull_meV_per_atom": 7, "magnetic_order": "none"}, "notes_on_the_results": {"notes": ["Within 1.5 eV of the Fermi level the density of states, per eV and atom and averaged over about 0.1 eV, is highest (0.86) at −1.40 eV. Within 1.5 eV of the Fermi level it is lowest (0.32) at −0.25 eV."]}, "run_times": {"this_property": ["Our DFT code, r²SCAN single point with density of states, 2 runs (10 atoms, 9×9×9 k-mesh, 17×17×17 k-mesh for the density of states): 1.7 to 1.8 min each on 16 vCPUs (AMD EPYC).", "Of these, the runs added for the analysis of the shells (methods run: r²SCAN) used 28 vCPU-minutes.", "Of these, the runs added for the analysis of the Fermi level (methods run: r²SCAN) used 29 vCPU-minutes.", "A calculation may also rest on runs that weren't added for it."]}}